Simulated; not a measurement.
{"formula": "Hf3Cu4Si2", "space_group": "P-62m", "property": "electron–phonon coupling and superconductivity", "method": {"name": "Harmonic phonons and their coupling to the electrons by linear response in PBEsol, with spin–orbit coupling, and then the isotropic Eliashberg equations, with an assumed μ* of 0.13, the conventional value (arXiv:cond-mat/9604124), which we take at the phonons' root mean square energy", "program": "dft", "known_error": "In our tests on 11 heavy superconductors it gave 0.4 to 3.4 times the measured transition temperatures, and typically 0.8 times."}, "notes": ["The mesh of phonons stands for a supercell 12 Å wide. The electrons' smearing of 0.4 eV, with which the phonons were calculated, can hide a weak charge-density wave. For the sums over the Fermi surface, the phonons and their coupling were interpolated onto a much denser mesh.", "A transition temperature of zero means that none was found down to 0.1 K.", "It's in PBEsol since we don't run r²SCAN's linear response with spin–orbit coupling."], "caution": "Some of these results are doubtful; see the notes after them.", "structure": {"cell": {"a": 6.264, "c": 3.958}, "sites": [["Hf", "3f", 0.4129, 0, 0], ["Cu", "1a", 0, 0, 0], ["Cu", "3g", 0.7533, 0, 0.5], ["Si", "2d", "1/3", "2/3", 0.5]], "relaxed_in": "r²SCAN", "starting_structure": "a calculated one from the Materials Project"}, "values": {"electron_phonon_coupling_lambda": 0.29, "lambda_by_the_element_that_moves": {"Hf": 0.14, "Cu": 0.11, "Si": 0.04}, "three_lowest_branches_share_of_lambda_percent": 20, "most_strongly_coupled_share_of_the_zone_that_gives_half_of_lambda_percent": 21, "superconducting_temperature_K": 0.0, "superconducting_temperature_at_other_mu_star_K": {"0.10": 0, "0.16": 0}, "superconducting_temperature_anisotropic_K": 0.0, "sommerfeld_coefficient_with_phonon_enhancement_mJ_per_K2_per_mol_of_formula_units": 11, "states_of_both_spins_at_fermi_level_per_eV_per_atom": 0.41, "plasma_energy_eV": 2.3, "root_mean_square_fermi_speed_1e6_m_per_s": 0.27, "coupling_weighted_logarithmic_mean_phonon_energy_meV": 17, "coupling_weighted_root_mean_square_phonon_energy_meV": 22, "lambda_times_mean_square_phonon_energy_meV2": 140, "phonon_energy_below_which_half_of_lambda_lies_meV": 17, "highest_phonon_energy_meV": 48}, "ground_state": {"method": "r²SCAN", "program": "dft", "energy_above_hull_meV_per_atom": 0, "magnetic_order": "none"}, "notes_on_the_results": {"notes": ["The values aren't for the structure given, but for the one to which it relaxes again in PBEsol without spin–orbit coupling, where its volume is 1.5% smaller.", "The density of states is averaged over much less than 0.1 eV, and a mean over that range differs from it.", "With an eighth of the points on the mesh for the Fermi surface, λ comes out 1% lower. The density of states on the mesh for the Fermi surface is 6% above the converged one, so λ is probably about as much too high. The figure that is given for the states at the Fermi level is the converged one, and not the mesh's. The phonons' own mesh wasn't refined. At q = (0, 0, 0.5) and q = (0.5, 0, 0.5) in the reciprocal axes of the cell that is given, where a distortion would double the primitive cell, the phonons are merely interpolated, so an instability there could be missed."]}, "run_times": {"this_property": ["PBEsol single point, 2 runs (9 atoms): 5 s (96 k-points) and 41 s (832 k-points) on 4 vCPUs.", "PBEsol relaxation (9 atoms, 360 k-points, 6 steps): 18 s on 4 vCPUs (AMD EPYC).", "PBEsol+SOC DFPT electron–phonon coupling with its ground state, Boltzmann resistivity and Eliashberg equations (9 atoms, 324 k-points, 12-point q-mesh, 6,144-point fine k- and q-mesh): 69 min on 60 vCPUs (Intel Xeon).", "Together these used 69 vCPU-hours."]}}